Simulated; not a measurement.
{"formula": "Sc4PdAl3", "space_group": "P4/mmm", "property": "plasma frequency and Fermi velocity", "method": {"name": "r²SCAN", "program": "The DFT code and BoltzTraP2 26.3.1", "known_error": "In our tests on 28 metals, its plasma frequencies missed the measured ones by 13% in the median and were mostly too high, most of all in the magnets Fe and FeSn, at 1.7 and 2.6 times the measured."}, "notes": ["BoltzTraP2 interpolated the bands from 2205 irreducible k-points. The sums over the Fermi surface are at 300 K, without spin–orbit coupling. The plasma frequency is Drude's, unscreened. All electrons are taken to have one mean free path λ, which isn't calculated. Correlations that make electrons heavier are left out."], "values": {"plasma_frequency_eV": 3.25, "rms_fermi_velocity_1e5_m_per_s": 4.57, "resistivity_times_mean_free_path_1e-16_ohm_m2": 22.0, "lowest_plasma_frequency_eV": 2.35, "highest_plasma_frequency_eV": 3.62, "resistivity_times_mean_free_path_along_best_axis_1e-16_ohm_m2": 18.2, "resistivity_times_mean_free_path_along_worst_axis_1e-16_ohm_m2": 37.4}, "structure": {"cell": {"a": 3.373, "c": 13.275}, "sites": [["Sc", "2g", 0, 0, 0.1184], ["Sc", "2g", 0, 0, 0.3732], ["Pd", "1c", 0.5, 0.5, 0], ["Al", "1d", 0.5, 0.5, 0.5], ["Al", "2h", 0.5, 0.5, 0.2464]], "relaxed_in": "r²SCAN", "starting_structure": "a calculated one from the Alexandria database"}, "ground_state": {"method": "r²SCAN", "program": "dft", "energy_above_hull_meV_per_atom": 22, "magnetic_order": "none"}, "notes_on_the_results": {"notes": ["The plasma frequency is 3.62 eV in the ab plane and 2.35 along c, with a root mean square of 3.25. On their own k-mesh, these sums have 0.37 states per eV and atom at the Fermi level.", "The resistivity times λ is 18.2 × 10⁻¹⁶ Ω m² in the ab plane and 37.4 along c, with a harmonic mean of 22.0."]}, "run_times": {"this_property": ["r²SCAN single point with band energies, 2 runs (8 atoms, 288 k-points): 10 s (bands at 63 k-points) and 21 s (bands at 144 k-points) on 4 vCPUs (AMD EPYC).", "r²SCAN single point with band energies, 8 runs (8 atoms, 288 k-points): from 9 s (bands at 330 k-points) to 17 s (bands at 320 k-points) on 16 vCPUs (AMD EPYC), summing to 1.8 min.", "BoltzTraP2, band interpolation and Boltzmann transport, 5 runs (8 atoms, 6 bands): from 3 s (63 irreducible k-points) to 33 s (2,205 irreducible k-points) on 4 vCPUs (AMD EPYC), summing to 52 s.", "Together these used 34 vCPU-minutes."]}}